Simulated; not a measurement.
{"formula": "MnPt4Zn3", "space_group": "I4/mmm", "property": "surface energy and work function", "of": {"face": "(0 0 1)", "termination": "half a plane of Zn, with 2 Pt at 1.73 Å beneath it as cut"}, "method": {"name": "r²SCAN on a slab", "program": "dft", "known_error": "In our r²SCAN tests on four faces of Fe and Ni, work functions were 0.25 to 1.0 eV too low, and Fe's mean surface energy matched measurement; other magnets' are untested."}, "notes": ["The slab was started in the crystal's magnetic order, and no other was tried at the face.", "The surface stress is rough: in our test on one face of a metal, it went from 0.8 to 1.9 N/m with the mesh and the thickness.", "The moments are sizes, for each element's outermost atoms, however deep those lie. Each is within a sphere whose radius is about 0.4 of its atom's shortest bond, so a change in that bond at the face changes the value by that alone.", "The cut leaves half of one plane on each side, and a face that ends in a whole plane can have very different values.", "The cut breaks 48.9 Pt–Zn (2.65 to 2.66 Å) and 12.2 Zn–Zn (2.86 Å) bonds per nm², for the two new faces together.", "The slab is bare and stoichiometric. A learned potential (PET-OMat) chose its cut and starting positions, from which r²SCAN relaxed it. A reconstruction may have been missed, and no other thickness was tried.", "The values leave out spin–orbit coupling.", "The remaining notes are on the crystal's structure and ground state.", "r²SCAN can give a metal moments that are too large, or that the real one lacks, and can choose the wrong order."], "structure": {"cell": {"a": 4.045, "c": 14.011}, "sites": [["Mn", "2a", 0, 0, 0], ["Pt", "8g", 0, 0.5, 0.1268], ["Zn", "2b", 0, 0, 0.5], ["Zn", "4e", 0, 0, 0.2507]], "relaxed_in": "r²SCAN", "starting_structure": "a calculated one from the Alexandria database", "slab": {"atoms": 32, "thickness_A": 14.0, "surface_cell": {"a": 5.72, "b": 5.72, "gamma": 90.0}}}, "values": {"surface_energy_J_per_m2": 1.76, "work_function_eV": 4.16, "tensile_surface_stress_averaged_over_directions_N_per_m": 0.8, "outer_atoms_move_out_from_slab_middle_A": {"Zn": -0.31}, "moment_within_spheres_of_topmost_atoms_μB": {"Mn": 4.03}, "their_moment_within_spheres_in_the_crystal_μB": {"Mn": 4.03}}, "ground_state": {"method": "r²SCAN", "program": "dft", "energy_above_hull_meV_per_atom": 3, "magnetic_order": "antiferromagnetic"}, "run_times": {"this_property": ["The learned potential PET-OMat, first guess at the structure, which DFT may not use (16 atoms): 10 s on 4 vCPUs (AMD EPYC).", "The learned potential PET-OMat, screening and relaxations of candidate slabs, 3 runs (at most 96 atoms): from 38 s (1 face) to 2.2 min (13 faces) on 16 vCPUs, summing to 3.8 min.", "r²SCAN relaxation in a fixed cell, 4 runs (spin-polarised, cell with vacuum): from 1.9 min (32 atoms, 49 k-points, 4 steps) to 15 min (96 atoms, 15 k-points, 5 steps) on 16 vCPUs (Intel Xeon), summing to 24 min.", "r²SCAN single point, 8 runs (spin-polarised): from 33 s (32 atoms, 500 k-points) to 6.2 min (96 atoms, 28 k-points, cell with vacuum) on 16 vCPUs, summing to 20 min.", "Together these used 13 vCPU-hours.", "These runs were for 4 cuts of its faces together."]}}